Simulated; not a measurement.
{"formula": "Ca2PdGa", "space_group": "P2_1/m", "property": "orbital make-up of the electronic states", "method": {"name": "r²SCAN, with Löwdin's projections of the states", "program": "our DFT code", "known_error": "In our tests on 61 crystals, our DFT code and VASP agreed within 0.05 eV on a centre and 1 point on a share nine times in ten, but another choice of orbitals often changes a share by 10 to 60% of itself, and typically moves a centre by 0.1 eV, or by 0.3 for an early metal's d and 0.7 for a metal's p."}, "notes": ["Our DFT code projects the states on free atoms' orbitals, made orthogonal by Löwdin's method, and our own script averages over energy, so counts and shares are approximate.", "A shell's centre is the mean energy of the middle 80% of its filled states, over all its element's atoms, and its marks are the means around their 10% and 90% points. Its count includes its share of the bonds, so a formally empty shell has one too.", "Energies are from the Fermi level, and states are counted down to −12 eV, or −17 for Ga 4s and Ga 4p. A shell may have gaps between its marks, so its centre is a mean and needn't be a level. Weight in a distant band can pull a mark far out, and the centre too.", "Densities of states are of both spins, and are converged to about 5%, except beside narrow peaks and in dips. Those at the Fermi level are averaged over about 0.1 eV, so beside a steep edge they take in its tail.", "The rest of the states lies in shells that aren't named, such as most elements' outer s, or in no orbital, as between the atoms. Most metals' empty p shells aren't projected on, so their neighbours' counts and shares take in part of that weight.", "The empty d shell of Ca is projected on for the shares, and not for the counts.", "The d shell of Ca is wide enough to take in part of the neighbours' states, so its weight at the Fermi level can be too high."], "caution": "The crystal's structure or ground state is in some doubt; see the notes after the results.", "values": {"filled_shells": {"Pd 4d": {"electrons_per_atom": 9.5, "centre_eV": -3.16, "lower_mark_eV": -3.7, "upper_mark_eV": -2.4}, "Ga 4s": {"electrons_per_atom": 1.6, "centre_eV": -6.19, "lower_mark_eV": -7.3, "upper_mark_eV": -1.8}, "Ga 4p": {"electrons_per_atom": 3.0, "centre_eV": -1.79, "lower_mark_eV": -3.7, "upper_mark_eV": -0.2}}, "states_at_the_fermi_level_per_eV_per_atom": 0.5, "mean_states_per_eV_per_atom_in_ranges_from_the_fermi_level": {"−1.5 to 0 eV": 0.46, "−0.3 to 0 eV": 0.58, "0 to 0.3 eV": 0.56, "0 to 1.5 eV": 0.69}, "shares_at_the_fermi_level_percent": {"Ga 4p": 42, "Ca 3d": 32, "Pd 4d": 9, "Ga 4s": 1, "the rest": 15}, "states_at_the_fermi_level_per_eV_per_atom_of_its_element": {"Ca 3d": 0.32, "Pd 4d": 0.19, "Ga 4s": 0.027, "Ga 4p": 0.83}}, "structure": {"cell": {"a": 5.777, "b": 4.298, "c": 8.476, "beta": 105.68}, "sites": [["Ca", "2e", 0.2083, 0.25, 0.4291], ["Ca", "2e", 0.7207, 0.25, 0.9276], ["Pd", "2e", 0.1619, 0.25, 0.7804], ["Ga", "2e", 0.656, 0.25, 0.2786]], "relaxed_in": "r²SCAN", "starting_structure": "a calculated one from the Alexandria database"}, "ground_state": {"method": "r²SCAN", "program": "our DFT code", "energy_above_hull_meV_per_atom": 46, "magnetic_order": "ferromagnetic", "kind_of_order_is_decided_in_this_method": false}, "notes_on_the_results": {"notes": ["Within 1.5 eV of the Fermi level the density of states, per eV and atom and averaged over about 0.1 eV, is highest (0.87) at +0.85 eV. Within 1.5 eV of the Fermi level it is lowest (0.30) at −0.85 eV.", "The remaining notes are on the crystal's structure and ground state.", "The magnetic order is undecided, since a rougher run with opposed spins, which are slight within the atomic spheres, ended near or below parallel spins and wasn't followed up. DFT often gives a metal weak moments that the real one lacks, so this one's may not be real."]}, "run_times": {"this_property": ["Our DFT code, r²SCAN single point with density of states, 2 runs (8 atoms, 280 k-points, 1,440-point k-mesh for the density of states, spin-polarised): 79 to 97 s each on 16 vCPUs.", "Of these, the runs added for the analysis of the shells (methods run: r²SCAN) used 21 vCPU-minutes.", "Of these, the runs added for the analysis of the Fermi level (methods run: r²SCAN) used 26 vCPU-minutes.", "A calculation may also rest on runs that weren't added for it."]}}